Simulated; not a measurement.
{"formula": "Rb2LiCeI6", "space_group": "Fm-3m", "property": "refractive index and optical absorption", "method": {"name": "r²SCAN+U by independent particles, moved to HSE06's gap, without excitons, local fields, phonons or spin–orbit coupling", "program": "dft", "known_error": "We have no test on magnets, and in our tests on 54 other crystals with direct gaps over 1.2 eV, it missed the refractive index measured below the gap by 3% on average."}, "notes": ["In a magnet one shift for all transitions is crude, and those within an ion's own shell, which colour many such crystals, are missing. If p, d or f levels of I form a band edge, spin–orbit coupling mixes them, which can brighten a weak or forbidden transition, though not one that parity forbids. r²SCAN+U misplaces the f levels of Ce, so the transitions from or to them are unreliable.", "Spin–orbit coupling, which is left out, splits a partly filled f shell, and may change the gap and this spectrum markedly.", "The onsets share the error of HSE06's gap. We have no test on such magnets, and in our tests on 44 magnetic insulators of 3d metals HSE06 missed the measured gap by 0.7 eV on average.", "The remaining notes are on the crystal's structure and ground state.", "In our tests on UO₂, CeO₂ and CeF₃, the gap in r²SCAN+U was about 1 to 3 eV too narrow (against the measured gaps in Chen and Kaltsoyannis, J. Phys. Chem. C 126, 11426, 2022; Lukens et al., Chemical Science, 2023; and Itoh et al., Journal of Luminescence, 2009).", "r²SCAN+U can choose the wrong magnetic order, or give one to a crystal that really has none."], "caution": "The crystal's structure or ground state is in some doubt; see the notes after the results.", "structure": {"cell": {"a": 12.137}, "sites": [["Rb", "8c", 0.25, 0.25, 0.25], ["Li", "4a", 0, 0, 0], ["Ce", "4b", 0.5, 0.5, 0.5], ["I", "24e", 0.2436, 0, 0]], "relaxed_in": "r²SCAN+U (U = 1 eV on Ce)", "starting_structure": "a calculated one from the Materials Project"}, "values": {"refractive_index_at_long_wavelengths": 1.78, "electronic_permittivity": 3.17, "refractive_index_at_589_nm": 1.82, "abbe_number": 30, "onset_of_direct_absorption_at_1_per_μm_eV": 4.56, "onset_above_band_gap_eV": 0.52, "onset_of_direct_absorption_at_10_per_μm_eV": 5.83, "direct_absorption_at_589_nm_per_μm": 0, "efficiency_of_an_ideal_solar_cell_0.5_μm_thick_by_direct_absorption_percent": 0.0}, "ground_state": {"method": "r²SCAN+U", "program": "dft", "energy_above_hull_meV_per_atom": 52, "magnetic_order": "ferromagnetic", "kind_of_order_is_decided_in_this_method": false}, "notes_on_the_results": {"notes": ["Every transition is moved up by 1.96 eV, which makes the least direct gap 4.04 eV, as in HSE06. That is also its band gap.", "The transition across r²SCAN+U's least direct gap, at L, is forbidden or nearly so: its Kane energy 2|p|²/m is under 0.01 eV. The first transition at that point whose mean Kane energy is 1 eV or more lies 1.99 eV higher.", "Direct absorption that is under 1 per μm, but can still matter in a thick piece, begins at the least direct gap of 4.04 eV.", "Up to 11 eV, the mean ε₂, smoothed by 0.1 eV, has peaks of 4.6 at 6.4 eV, 7.0 at 9.0 eV and 3.9 at 10.0 eV.", "The remaining notes are on the crystal's structure and ground state.", "The competing phase LiI in space group P6_3mc has its ions in tetrahedra, and isn't the usual form, which is rock salt.", "The magnetic order is undecided, since the lowest states are too close to rank with confidence. The spins lie 8.6 Å or more apart and hardly couple, so they would be paramagnetic at all but the lowest temperatures."]}, "run_times": {"this_property": ["HSE06 single point with band energies (10 atoms, 16 k-points, bands at 2 k-points, spin-polarised): 83 s on 16 vCPUs (Intel Xeon).", "r²SCAN+U single point with independent-particle optics, 2 runs (10 atoms, 108 k-points, spin-polarised): 98 s (1 k-point for the optics, 36 empty bands) and 17 min (86 empty bands, k·p interpolation between the k-points) on 4 vCPUs (Intel Xeon).", "Together these used 95 vCPU-minutes."]}}